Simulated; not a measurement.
{"formula": "CaGdPd4In2", "space_group": "P-6m2", "property": "magnetic ground state among collinear orders", "method": {"name": "r²SCAN", "program": "dft", "known_error": "On compounds whose moments are Gd's in our tests, it told rightly whether a magnet has a net moment or is an antiferromagnet in 74 of 88, and gave a net moment to 14 of the 68 antiferromagnets. Its competing phases and elements may have used any of our builds. Put on one zero, their energies agreed within 0.13 meV per atom in nine of ten, but about one magnetic run in fifty ended in another state."}, "notes": ["The moments are spins alone, and a site's is that within a sphere whose radius is about 0.4 of its atom's shortest bond.", "r²SCAN can choose the wrong magnetic order in a metal."], "caution": "Some of these results are doubtful; see the notes after them.", "values": {"magnetic_order": "antiferromagnetic", "kind_of_order_is_decided_in_this_method": false, "net_moment_μB_per_formula_unit": 0.0, "site_moments_μB": {"Gd": [7.07, -7.07]}, "list_of_orders": [{"order": "the ground state's order (spins opposed in 2/3 of the Gd–Gd pairs at 4.59 Å and all at 9.03 Å)", "energy_meV_per_magnetic_atom": -4.2}, {"order": "spins opposed in 2/3 of the Gd–Gd pairs at 4.59 Å and none at 9.03 Å", "energy_meV_per_magnetic_atom": -3.0}, {"order": "spins opposed in none of the Gd–Gd pairs at 4.59 Å and all at 9.03 Å", "energy_meV_per_magnetic_atom": -2.3}, {"order": "parallel spins", "energy_meV_per_magnetic_atom": 0}]}, "structure": {"cell": {"a": 4.595, "c": 9.007}, "sites": [["Ca", "1a", 0, 0, 0], ["Gd", "1d", "1/3", "2/3", 0.5], ["Pd", "2g", 0, 0, 0.3362], ["Pd", "2h", "1/3", "2/3", 0.1734], ["In", "2i", "2/3", "1/3", 0.2485]], "relaxed_in": "r²SCAN", "starting_structure": "a calculated one from the Open Quantum Materials Database"}, "ground_state": {"method": "r²SCAN", "program": "dft", "energy_above_hull_meV_per_atom": 12}, "notes_on_the_results": {"notes": ["By their coarse meshes of k-points, the list's energies can be several meV off.", "The magnetic order is undecided, since the lowest states are too close to rank with confidence. One of them has a net moment of 7.3 μB per formula unit, and the values are for another. Spins are opposed in 2/3 of the Gd–Gd pairs at 4.60 Å. The spins form alternating (101) layers, 3.6 Å apart.", "This is the lowest state found from four collinear starts. The list's distances and energies, per Gd, are from rougher runs with fewer k-points, on the structure relaxed from parallel spins. With the two compared states relaxed and with the full k-points, this state lies 3.5 meV per Gd below parallel spins."]}}